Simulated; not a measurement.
{"material": "Pd(111) on ZnF₂(110) (rutile structure)", "family": "metal films on oxides and halides", "design": {"metal": "Pd(111)", "substrate": "ZnF2(110)"}, "interface": "Pd(111) on ZnF₂(110) (rutile structure)", "metal_structure": "fcc", "model": "A clean film on a clean face, at 0 K. It is strained to a common cell with at least six of its atoms to a layer, and never to a smaller one or a multiple of that, even where the two lattices match, so it usually meets the face at many different sites. The work of adhesion is the work to part them, or twice the metal's surface energy if that is less. The contact angle follows from it by the Young–Dupré equation.", "method": "r²SCAN+rVV10 with PAW at 450 eV, in the DFT code. The learned potential PET-MAD searched for the face's reconstruction and the film's placing, and DFT relaxed the lowest that it found, with the ceramic's lower half held and the film's outer layers rigid. There is no dipole correction. Each material's crystal and surface energy, and an insulator's band edges, were calculated once beforehand, and aren't among this design's timed runs.", "check_against_measurements": {"summary": "The work of adhesion was compared with published wetting, mostly read at second hand (Harding 1970, Ogino 1973, Li 1992, Gladkikh 2015, and others). Nearly all is of liquid drops, whose works were divided by 0.78, the median ratio of the liquids' measured tensions to the calculated surface energies. On 46 pairs, changes were 0.73 J/m² off, against 0.84 for predicting none, but changes of substrate alone were no better than predicting none, and Fe, Co and Ni on silica came out about 1 J/m² too low. So the least change is supported only for a change of metal. A single contact angle, fitted to all pairs, does better, at 0.60. Pairs that reacted in the laboratory were left out, though some are allowed here, such as Ti on MgO. The angle was not scored, and the height and the barrier are unchecked. Three pairs that were found later, on Y₂O₃ and BaTiO₃, were missed by 0.4 to 0.6 J/m², and leave those figures nearly as they are. Only 16 of the listed crystals were compared, so the rest are unchecked, as are films of Sb, Bi and compounds.", "properties": {"work of adhesion": {"bar": "missed, with an error in a change of 0.73 J/m² where at most 0.45 was allowed, and 73% of signs right where 80% were needed", "least_change_taken_as_resolved": "0.8 J/m²"}}, "failed": {"a work of adhesion's change between two substrates": "an error in a change of 0.68 J/m², against a bar of 0.45 and 0.60 for predicting no change"}}, "work_of_adhesion_J_per_m2": 0.73, "work_to_part_J_per_m2": 0.73, "work_to_part_before_sides_relax_J_per_m2": 1.05, "work_to_part_by_PET_MAD_J_per_m2": 0.54, "given_back_as_sides_relax_J_per_m2": {"film": 0.04, "ceramic": 0.28}, "contact_angle_degrees": 128, "metal_surface_energy_J_per_m2": 1.89, "ceramic_surface_energy_mean_of_both_faces_J_per_m2": 0.74, "first_layer_above_highest_ceramic_atom_angstrom": 1.92, "first_layer_to_nearest_ceramic_atom": {"Pd–F": {"least_angstrom": 2.2, "mean_angstrom": 2.74, "film_atoms": 12, "film_atoms_near_the_least": 4, "near_means_within_angstrom": 0.35}, "Pd–Zn": {"least_angstrom": 2.8, "mean_angstrom": 3.3, "film_atoms": 12, "film_atoms_near_the_least": 3, "near_means_within_angstrom": 0.35}}, "in_the_top_angstrom_of_a_cell_of_the_bare_face": "1 F", "area_angstrom2": 82.6, "film_principal_strains": [0.0445, 0.005], "angle_as_laid_between_film_shortest_in_plane_bond_and_face_shortest_repeat_degrees": 23.0, "k_mesh": [4, 2, 1], "electron_barrier_with_HSE06_edges_eV": 1.85, "ceramic_HSE06_gap_on_its_mesh_eV": 6.19, "barrier_range_over_the_middle_atoms_eV": 1.0, "barrier_definition": "The bulk's HSE06 conduction edge, lined up on the electrostatic potential at the slab's middle atoms, less the slab's r²SCAN+rVV10 Fermi level. The range is the span of those atoms' line-ups. That span is between single sites of a thin, relaxed slab, and isn't the mean's error. In 173 test designs the innermost atoms alone moved the mean by at most about 0.25 eV.", "bulk_HSE06_and_r2SCAN_edges_seconds_on_16_CPUs": 20, "crystals": ["ZnF₂ is indexed in P42/mnm, with a = 4.683 Å, c = 3.118 Å, as DFT relaxed it. It started from the Crystallography Open Database's entry 2103615, which PET-MAD relaxed first."], "structure_relaxed_by_PET_MAD": {"cell_angstrom": [[-6.623, 3.118, 0.0], [-6.623, -9.355, 0.0], [0.0, 0.0, 28.872]], "elements": ["F", "F", "F", "F", "F", "F", "F", "F", "F", "F", "F", "F", "Zn", "Zn", "Zn", "Zn", "Zn", "Zn", "Zn", "Zn", "F", "F", "F", "F", "F", "F", "F", "F", "F", "F", "F", "F", "F", "F", "F", "F", "Zn", "Zn", "Zn", "Zn", "Zn", "Zn", "Zn", "Zn", "F", "F", "F", "F", "F", "F", "F", "F", "F", "F", "F", "F", "F", "F", "F", "F", "Zn", "Zn", "Zn", "Zn", "Zn", "Zn", "Zn", "Zn", "F", "F", "F", "F", "Pd", "Pd", "Pd", "Pd", "Pd", "Pd", "Pd", "Pd", "Pd", "Pd", "Pd", "Pd", "Pd", "Pd", "Pd", "Pd", "Pd", "Pd", "Pd", "Pd", "Pd", "Pd", "Pd", "Pd", "Pd", "Pd", "Pd", "Pd", "Pd", "Pd", "Pd", "Pd", "Pd", "Pd", "Pd", "Pd", "Pd", "Pd", "Pd", "Pd", "Pd", "Pd", "Pd", "Pd", "Pd", "Pd", "Pd", "Pd"], "positions_angstrom": [[-9.934, -6.24, 5.5], [-9.934, -3.122, 5.5], [-3.312, -0.003, 5.5], [-3.312, -3.122, 5.5], [-12.018, -4.679, 6.632], [-5.395, -4.679, 6.632], [-5.395, 1.558, 6.632], [-5.395, -1.56, 6.632], [-7.851, -4.679, 6.632], [-7.851, -1.56, 6.632], [-7.851, -7.797, 6.632], [-1.228, -1.56, 6.632], [-6.623, -6.238, 6.827], [-6.623, -3.12, 6.827], [-6.623, 3.117, 6.827], [-6.623, -0.001, 6.827], [-9.934, -4.68, 6.641], [-9.934, -1.562, 6.641], [-3.312, 1.556, 6.641], [-3.312, -1.562, 6.641], [-9.934, -6.238, 8.071], [-9.934, -3.12, 8.071], [-3.311, -0.001, 8.071], [-3.311, -3.12, 8.071], [-6.623, -6.237, 8.789], [-6.623, -3.119, 8.789], [-0.0, -0.0, 8.789], [-6.623, -0.0, 8.789], [-8.628, -4.678, 10.085], [-8.628, -1.559, 10.085], [-8.628, -7.796, 10.085], [-2.005, -1.559, 10.085], [-11.24, -4.678, 10.085], [-4.617, -4.678, 10.085], [-4.617, 1.559, 10.085], [-4.617, -1.559, 10.085], [-9.934, -6.237, 10.085], [-9.934, -3.118, 10.085], [-3.311, 0.0, 10.085], [-3.311, -3.118, 10.085], [-6.623, -4.678, 10.085], [-6.623, -1.559, 10.085], [-6.623, -7.796, 10.085], [-6.623, 1.559, 10.085], [-6.632, -6.24, 11.463], [-6.626, -3.122, 11.449], [-6.627, 3.118, 11.456], [-6.625, 0.0, 11.468], [-9.943, -6.244, 12.112], [-9.934, -3.124, 12.109], [-3.306, 0.009, 12.113], [-3.314, -3.119, 12.103], [-11.998, -4.678, 13.595], [-5.368, -4.686, 13.578], [-5.372, 1.559, 13.614], [-5.361, -1.573, 13.575], [-7.891, -4.675, 13.593], [-7.88, -1.573, 13.588], [-7.897, -7.803, 13.612], [-1.263, -1.559, 13.609], [-6.639, -6.241, 13.461], [-6.62, -3.126, 13.435], [-0.007, -0.001, 13.438], [-6.625, -0.008, 13.47], [-9.944, -4.671, 13.408], [-3.314, -4.687, 13.401], [-3.325, 1.56, 13.428], [-3.312, -1.56, 13.402], [-9.947, -6.216, 14.654], [-9.949, -3.113, 14.671], [-3.346, -0.015, 14.666], [-3.292, -3.136, 14.633], [-14.292, -7.398, 16.716], [-18.202, -4.56, 16.755], [-15.376, -4.824, 16.775], [-15.956, -9.734, 16.792], [-19.833, -6.866, 16.662], [-17.091, -7.158, 16.794], [-17.661, -12.074, 16.758], [-21.467, -9.209, 16.726], [-18.763, -9.474, 16.696], [-19.281, -14.421, 16.69], [-23.138, -11.597, 16.808], [-20.385, -11.818, 16.67], [-15.629, -6.415, 18.963], [-12.881, -6.66, 18.937], [-16.742, -3.832, 18.972], [-17.31, -8.74, 18.953], [-14.533, -9.011, 18.939], [-18.417, -6.151, 18.952], [-18.948, -11.09, 18.92], [-16.185, -11.343, 18.956], [-20.058, -8.487, 18.921], [-20.592, -13.412, 18.932], [-17.842, -13.692, 18.95], [-21.703, -10.824, 18.944], [-16.952, -5.415, 21.126], [-14.192, -5.675, 21.126], [-11.433, -5.935, 21.126], [-18.607, -7.754, 21.126], [-15.848, -8.014, 21.126], [-13.088, -8.273, 21.126], [-20.263, -10.092, 21.126], [-17.504, -10.352, 21.126], [-14.744, -10.612, 21.126], [-21.919, -12.431, 21.126], [-19.159, -12.691, 21.126], [-16.4, -12.951, 21.126], [-14.376, -7.321, 23.372], [-18.239, -4.462, 23.372], [-15.48, -4.722, 23.372], [-16.032, -9.659, 23.372], [-19.895, -6.801, 23.372], [-17.136, -7.061, 23.372], [-17.688, -11.998, 23.372], [-21.551, -9.14, 23.372], [-18.791, -9.4, 23.372], [-19.343, -14.337, 23.372], [-23.206, -11.478, 23.372], [-20.447, -11.738, 23.372]]}, "structure_relaxed_by_DFT": {"cell_angstrom": [[-6.623, 3.118, 0.0], [-6.623, -9.355, 0.0], [0.0, 0.0, 28.872]], "elements": ["F", "F", "F", "F", "F", "F", "F", "F", "F", "F", "F", "F", "Zn", "Zn", "Zn", "Zn", "Zn", "Zn", "Zn", "Zn", "F", "F", "F", "F", "F", "F", "F", "F", "F", "F", "F", "F", "F", "F", "F", "F", "Zn", "Zn", "Zn", "Zn", "Zn", "Zn", "Zn", "Zn", "F", "F", "F", "F", "F", "F", "F", "F", "F", "F", "F", "F", "F", "F", "F", "F", "Zn", "Zn", "Zn", "Zn", "Zn", "Zn", "Zn", "Zn", "F", "F", "F", "F", "Pd", "Pd", "Pd", "Pd", "Pd", "Pd", "Pd", "Pd", "Pd", "Pd", "Pd", "Pd", "Pd", "Pd", "Pd", "Pd", "Pd", "Pd", "Pd", "Pd", "Pd", "Pd", "Pd", "Pd", "Pd", "Pd", "Pd", "Pd", "Pd", "Pd", "Pd", "Pd", "Pd", "Pd", "Pd", "Pd", "Pd", "Pd", "Pd", "Pd", "Pd", "Pd", "Pd", "Pd", "Pd", "Pd", "Pd", "Pd"], "positions_angstrom": [[-9.934, -6.24, 5.5], [-9.934, -3.122, 5.5], [-3.312, -0.003, 5.5], [-3.312, -3.122, 5.5], [-12.018, -4.679, 6.632], [-5.395, -4.679, 6.632], [-5.395, 1.558, 6.632], [-5.395, -1.56, 6.632], [-7.851, -4.679, 6.632], [-7.851, -1.56, 6.632], [-7.851, -7.797, 6.632], [-1.228, -1.56, 6.632], [-6.623, -6.238, 6.827], [-6.623, -3.12, 6.827], [-6.623, 3.117, 6.827], [-6.623, -0.001, 6.827], [-9.934, -4.68, 6.641], [-9.934, -1.562, 6.641], [-3.312, 1.556, 6.641], [-3.312, -1.562, 6.641], [-9.934, -6.238, 8.071], [-9.934, -3.12, 8.071], [-3.311, -0.001, 8.071], [-3.311, -3.12, 8.071], [-6.623, -6.237, 8.789], [-6.623, -3.119, 8.789], [-0.0, -0.0, 8.789], [-6.623, -0.0, 8.789], [-8.628, -4.678, 10.085], [-8.628, -1.559, 10.085], [-8.628, -7.796, 10.085], [-2.005, -1.559, 10.085], [-11.24, -4.678, 10.085], [-4.617, -4.678, 10.085], [-4.617, 1.559, 10.085], [-4.617, -1.559, 10.085], [-9.934, -6.237, 10.085], [-9.934, -3.118, 10.085], [-3.311, 0.0, 10.085], [-3.311, -3.118, 10.085], [-6.623, -4.678, 10.085], [-6.623, -1.559, 10.085], [-6.623, -7.796, 10.085], [-6.623, 1.559, 10.085], [-6.634, -6.241, 11.449], [-6.617, -3.121, 11.416], [-6.623, 3.12, 11.428], [-6.624, 0.01, 11.445], [-9.958, -6.239, 12.046], [-9.952, -3.123, 12.045], [-3.296, 0.012, 12.048], [-3.302, -3.115, 12.039], [-11.984, -4.662, 13.466], [-5.345, -4.684, 13.441], [-5.357, 1.576, 13.491], [-5.332, -1.566, 13.403], [-7.918, -4.645, 13.42], [-7.905, -1.582, 13.425], [-7.921, -7.803, 13.472], [-1.28, -1.548, 13.479], [-6.658, -6.221, 13.598], [-6.606, -3.116, 13.487], [-0.007, 0.012, 13.481], [-6.628, -0.014, 13.625], [-9.95, -4.667, 13.313], [-3.31, -4.686, 13.302], [-3.331, 1.561, 13.325], [-3.307, -1.552, 13.309], [-9.947, -6.22, 14.53], [-9.924, -3.112, 14.567], [-3.336, -0.0, 14.558], [-3.329, -3.13, 14.512], [-14.279, -7.414, 16.461], [-18.2, -4.589, 16.512], [-15.361, -4.835, 16.542], [-15.928, -9.759, 16.581], [-19.824, -6.868, 16.355], [-17.103, -7.21, 16.579], [-17.686, -12.086, 16.538], [-21.444, -9.22, 16.475], [-18.773, -9.5, 16.419], [-19.282, -14.456, 16.419], [-23.131, -11.602, 16.6], [-20.373, -11.852, 16.363], [-15.618, -6.425, 18.705], [-12.871, -6.65, 18.681], [-16.735, -3.847, 18.72], [-17.312, -8.757, 18.701], [-14.513, -9.015, 18.689], [-18.411, -6.154, 18.701], [-18.942, -11.092, 18.662], [-16.171, -11.358, 18.705], [-20.042, -8.482, 18.65], [-20.578, -13.405, 18.671], [-17.836, -13.698, 18.703], [-21.68, -10.827, 18.684], [-16.94, -5.406, 20.858], [-14.181, -5.666, 20.858], [-11.421, -5.926, 20.858], [-18.596, -7.745, 20.858], [-15.836, -8.005, 20.858], [-13.077, -8.265, 20.858], [-20.252, -10.084, 20.858], [-17.492, -10.344, 20.858], [-14.733, -10.604, 20.858], [-21.907, -12.423, 20.858], [-19.148, -12.682, 20.858], [-16.388, -12.942, 20.858], [-14.365, -7.312, 23.105], [-18.228, -4.453, 23.105], [-15.468, -4.713, 23.105], [-16.02, -9.651, 23.105], [-19.884, -6.792, 23.105], [-17.124, -7.052, 23.105], [-17.676, -11.99, 23.105], [-21.539, -9.131, 23.105], [-18.78, -9.391, 23.105], [-19.332, -14.328, 23.105], [-23.195, -11.47, 23.105], [-20.435, -11.73, 23.105]]}, "run_times": ["search of a film's placings with PET-MAD (120 atoms): 49 s on 16 vCPUs (Intel Xeon).", "r²SCAN+rVV10 relaxation of a slab, 5 runs (48 to 120 atoms): 46 to 540 s each on 16 vCPUs (AMD EPYC, Intel Xeon).", "r²SCAN+rVV10 levels of a slab (120 atoms): 98 s on 16 vCPUs (AMD EPYC)."]}